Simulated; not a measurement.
{"property": "core-level binding energies and their shifts (XPS)", "surface": "α-cristobalite SiO₂(101) with 4.9 single silanols per nm²", "species": "What this step leaves on the surface.", "step": "Ligand's removal by a hydrogen atom, on α-cristobalite SiO₂(101) with 4.9 single silanols per nm²: first Hf(NEtMe)₄ binds at O–H and loses NEtMe as HNEtMe; and in this step an H atom takes the grafted group's NEtMe, as HNEtMe", "equation": "O–Hf(NEtMe)₃* + H → O–Hf(NEtMe)₂* + HNEtMe", "notation": "A star marks what is bound to the surface. The atoms before a grafted atom count the surface's hydrogens that its ligands have taken, and it may be bonded to more. NEtMe is ethylmethylamido.", "molecules": ["Hf(NEtMe)₄, tetrakis(ethylmethylamido)hafnium (TEMAH)", "H, hydrogen atom", "HNEtMe, ethylmethylamine"], "structure_from": "r²SCAN+rVV10 in our DFT code relaxed it, after a search with a learned potential. Nothing here shows that the step occurs, and the product may have lower forms.", "series": ["Core levels after a step on α-cristobalite SiO₂(101) with 4.9 single silanols per nm²: first M(NEtMe)₄ binds at O–H and loses NEtMe as HNEtMe; and in this step an H atom takes the grafted group's NEtMe, as HNEtMe, changing the central atom M", "Core levels after a step on α-cristobalite SiO₂(101) with 4.9 single silanols per nm²: first HfL₄ binds at O–H and loses L as HL; and in this step an H atom takes the grafted group's L, as HL, changing the ligand L"], "slab": "The slab was cut from the bulk crystal, with two sheets of tetrahedra. Its lowest layers are held at the bulk's places, and their cut bonds are capped with H. Its top was annealed with the learned potential PET-MAD-S 1.6, and r²SCAN+rVV10 then chose among several forms. Here its cell has 64 O, 32 Si, 31 H, Hf, 6 C and 2 N in all, on 1.63 nm², which makes 0.61 of the added species per nm².", "definition": "A binding energy is the energy that takes one electron out of that atom's core shell, with the other electrons relaxed and the nuclei held, as in the main line of an X-ray photoelectron spectrum (XPS). It counts from the clean face's vacuum level, with the substrate's own lines held where they are on the clean face, as spectra are aligned in practice. A measured spectrum counts from the sample's Fermi level, and so lies several eV lower, so it's the distances between the lines here, the substrate's included, that compare with one. A shift is this line less the other, so that a positive one is a higher binding energy. Its initial-state part is the change in the depth of the shell's Kohn–Sham level without a hole, and its final-state part is the rest, which is negative where the hole is better screened. Satellites, multiplets and vibrations are left out.", "method": "Plane-wave PAW DFT in VASP 6.6.1, in r²SCAN, HSE06 and PBEsol, all on that one structure, with a cutoff of 450 eV, real-space projectors, Gaussian smearing of 0.05 eV, the Γ point, and the Coulomb kernel cut off across the vacuum. The PAW files are O, Si_GW, H, Hf_sv_GW, C and N_GW. Each energy is the difference of two self-consistent total energies, with and without the hole (ΔSCF). The hole is spherical and has no spin, and the rest of the core is frozen. The runs are spin-polarised, with the total moment held at 1 μB. The electron leaves the slab. Our own classical correction turns the thin slab, with a hole in every cell, into a thick solid with one hole. It treats the hole as a charge in a layered dielectric (after Komsa and Pasquarello, Phys. Rev. Lett. 110, 095505, 2013), whose permittivity is the slab's own answer to a field in r²SCAN. With a hole the bands' fillings are held, with few or no empty bands, so VASP's warnings of too few bands and of their order are expected. The energy is minimised until a step gains under 3 meV, or for at most 21 steps (twice, if those still gain over 30), in PBEsol from the ground state's orbitals, and then in each other functional from the last one's. That aims at the state which grows out of the ground state, though where the hole pulls an empty level down, electrons can drift into it. Charges are Bader's, from critic2, and count the hole's own. They're only a rough guide to a shift, since a hole makes its atom's basin swell, and the border between two atoms of one element moves easily. So a species' gain of Bader electrons overstates what the hole draws from the slab, most of all where its atom is bonded to the surface. A bond here is a distance within about 0.4 Å of the sum of two covalent radii.", "scale": "The calculation gives only differences, so each functional is made to match one measured line of each element, which no shift depends on: Hf 4f7/2 at 14.2 eV from the Fermi level in hafnium (as given by the X-Ray Data Booklet), with HSE06 made to match r²SCAN on HfCl4 gas instead; N 1s at 405.52 eV in NH3 gas (as given by Jana and Herbert, 2023); C 1s at 290.84 eV in CH4 gas (as given by Wang and Chong, 2025); O 1s at 539.9 eV in H2O gas (as given by Ozaki et al., 2016); Si 2p3/2 at 107.1 eV in SiH4 gas (our estimate from the 107.3 eV that Ozaki et al., 2016 give for Si 2p, which we take for the doublet's centre). ", "known_errors": "Our lab check was on OH, water and small molecules on oxides, half of them on TiO₂. r²SCAN missed 14 measured shifts between two lines of one element in one sample by 0.30 eV on average, or 11% of their mean size (HSE06 by 0.31 eV and PBEsol by 0.29 eV), and by 1.1 at most, and had the right sign in 14 of the 14 of 0.2 eV or more. It missed 4 distances between lines of unlike elements by 0.34 eV on average, or 0.16% (HSE06 by 0.26 eV and PBEsol by 0.53 eV), and by 0.5 at most. That met our own marks. It had no case like this one, with such a species on this sort of substrate, so these values' errors may be larger. A transition metal's own line in a compound is less sure: r²SCAN missed 6 measured shifts of Ti, Cr, Fe and Co between gases by 0.45 eV on average, or 18% (HSE06 by 0.30 eV). The scale of Hf is set in a metallic crystal, and carries over to other materials less well. On such scales r²SCAN's binding energies of gases were off from measurements by -0.1 to +0.1 eV for Sn, -1.2 to -0.3 eV for Ti, -1.1 to -0.3 eV for Cr, +0.3 to +0.4 eV for Fe and +0.2 to +0.9 eV for Co (at most 0.3%), and no other element was tested. A distance between such a line and another element's has that error too, and shifts between like compounds should be surer. On the molecules by which we chose the PAW files, r²SCAN's shifts differed on average from those of all-electron PySCF, whose whole core relaxes, by 0.04 eV for Hf (2%; 3 molecules; 0.25 eV in the final-state part alone), 0.04 eV for N (1%; 8 molecules; 0.02 eV in the final-state part alone), 0.05 eV for C (1%; 10 molecules; 0.03 eV in the final-state part alone), 0.03 eV for O (2%; 8 molecules; 0.05 eV in the final-state part alone) and 0.18 eV for Si (7%; 6 molecules; 0.11 eV in the final-state part alone). In tests on a few insulators and semiconductors, a line moved by 0.03 eV on average and 0.16 at most with the holes twice as far apart, at the same coverage (21 holes, in PBEsol); by 0.03 eV on average and 0.10 at most with a thicker slab (9 holes, in PBEsol); by 0.01 eV on average and 0.08 at most with a finer k-mesh (15 holes, in PBEsol); by 0.03 eV on average and 0.13 at most with a cutoff of 600 eV and exact projectors (9 holes, in r²SCAN). Between our thin slabs of one compound, the distance of the substrate's own lines from each other varies by up to about 0.4 eV (0.7 in SrTiO₃). No shift of a surface species from a free molecule was checked against measurements, and such a one also has the error of the face's vacuum level. The lines are for this coverage, and include the field of the species in the other cells. In three PBEsol tests outside metals, a quarter of the coverage moved a line by 0.14 to 0.37 eV, or 14 to 27% of the species' change to the vacuum level. A line also depends on its structure: bonds 0.02 Å shorter moved one molecule's Hf 4f by 0.22 eV.", "substrate": {"about": "Its own lines are of a hole on one atom near the clean slab's middle, which is only 4 Å under its outermost atoms, moved by their initial-state shifts to the mean of that element's atoms there.", "binding_energy_eV": {"Si 2p3/2": {"r²SCAN": 108.64, "HSE06": 108.69, "PBEsol": 108.4}, "O 1s": {"r²SCAN": 537.97, "HSE06": 537.95, "PBEsol": 537.94}}, "electronic_permittivity_in_the_slab's_middle_in_r²SCAN": 2.3, "change_of_the_vacuum_level_from_the_clean_face's_in_r²SCAN_eV": -0.39}, "lines": [{"line": "Hf 4f7/2", "atom": "Hf1", "which_is": "Hf in C6H16HfN2, bonded to 2 N, and to 2 O of the surface", "atoms_like_it_with_itself": 1, "bond_lengths_ang": {"N": [2.02, 2.08], "surface O": [1.99, 2.33]}, "height_over_the_clean_face's_outermost_heavy_atom_ang": 1.2, "doubt": "The atom has a moment, so its measured line is split by the hole's spin, and this is only about the mean of those parts.", "binding_energy_eV": {"r²SCAN": 20.8, "HSE06": 20.72, "PBEsol": 20.71}, "shifts": [{"from": "free Hf(NEtMe)4's Hf bonded to 4 N", "eV": {"r²SCAN": 0.67, "HSE06": 0.59, "PBEsol": 0.85}, "initial-state_part_in_r²SCAN_eV": 1.17, "final-state_part_in_r²SCAN_eV": -0.5}], "in_r²SCAN": {"bader_charge_without_and_with_the_hole_e": [1.97, 2.13], "species'_gain_of_bader_electrons_with_the_hole": 0.29, "moment_without_and_with_the_hole_muB": [0.9, 1.17], "correction_for_the_hole's_images_already_included_eV": 2.23}}, {"line": "N 1s", "atom": "N2", "which_is": "N in C6H16HfN2, bonded to 2 C and Hf", "atoms_like_it_with_itself": 2, "bond_lengths_ang": {"C": [1.45, 1.46], "Hf": [2.02]}, "height_over_the_clean_face's_outermost_heavy_atom_ang": 2.7, "binding_energy_eV": {"r²SCAN": 402.84, "HSE06": 402.87, "PBEsol": 403.1}, "shifts": [{"from": "free Hf(NEtMe)4's N bonded to 2 C and Hf", "eV": {"r²SCAN": 0.09, "HSE06": 0.05, "PBEsol": 0.17}, "initial-state_part_in_r²SCAN_eV": 0.59, "final-state_part_in_r²SCAN_eV": -0.5}], "in_r²SCAN": {"bader_charge_without_and_with_the_hole_e": [-1.31, -1.2], "species'_gain_of_bader_electrons_with_the_hole": 0.16, "range_of_the_like_atoms'_initial-state_shifts_from_this_one_eV": [0.0, 0.28], "correction_for_the_hole's_images_already_included_eV": 2.3}}, {"line": "C 1s", "atom": "C3", "which_is": "C in C6H16HfN2, bonded to 2 H, N and C", "atoms_like_it_with_itself": 2, "bond_lengths_ang": {"H": [1.1, 1.1], "N": [1.46], "C": [1.53]}, "height_over_the_clean_face's_outermost_heavy_atom_ang": 2.4, "binding_energy_eV": {"r²SCAN": 290.84, "HSE06": 290.87, "PBEsol": 290.88}, "shifts": [{"from": "free Hf(NEtMe)4's C bonded to 2 H, N and C", "eV": {"r²SCAN": 0.03, "HSE06": 0.01, "PBEsol": 0.05}, "initial-state_part_in_r²SCAN_eV": 0.63, "final-state_part_in_r²SCAN_eV": -0.6}], "in_r²SCAN": {"bader_charge_without_and_with_the_hole_e": [0.42, -0.74], "species'_gain_of_bader_electrons_with_the_hole": 0.1, "correction_for_the_hole's_images_already_included_eV": 2.3}}, {"line": "C 1s", "atom": "C4", "which_is": "C in C6H16HfN2, bonded to 3 H and N", "atoms_like_it_with_itself": 2, "bond_lengths_ang": {"H": [1.09, 1.1, 1.1], "N": [1.45]}, "height_over_the_clean_face's_outermost_heavy_atom_ang": 4.0, "binding_energy_eV": {"r²SCAN": 290.89, "HSE06": 290.89, "PBEsol": 290.89}, "shifts": [{"from": "free Hf(NEtMe)4's C bonded to 3 H and N (the mean of 4 such atoms, at 290.79 eV in r²SCAN, which lie from 290.73 to 290.92)", "eV": {"r²SCAN": 0.1, "HSE06": 0.08, "PBEsol": 0.13}, "initial-state_part_in_r²SCAN_eV": 0.46, "final-state_part_in_r²SCAN_eV": -0.36}], "in_r²SCAN": {"bader_charge_without_and_with_the_hole_e": [0.37, -0.75], "species'_gain_of_bader_electrons_with_the_hole": 0.13, "correction_for_the_hole's_images_already_included_eV": 2.4}}, {"line": "C 1s", "atom": "C5", "which_is": "C in C6H16HfN2, bonded to 3 H and C", "atoms_like_it_with_itself": 2, "bond_lengths_ang": {"H": [1.09, 1.09, 1.09], "C": [1.53]}, "height_over_the_clean_face's_outermost_heavy_atom_ang": 3.3, "binding_energy_eV": {"r²SCAN": 290.08, "HSE06": 290.09, "PBEsol": 290.12}, "shifts": [{"from": "free Hf(NEtMe)4's C bonded to 3 H and C", "eV": {"r²SCAN": -0.02, "HSE06": -0.03, "PBEsol": 0.01}, "initial-state_part_in_r²SCAN_eV": 0.45, "final-state_part_in_r²SCAN_eV": -0.47}], "in_r²SCAN": {"bader_charge_without_and_with_the_hole_e": [-0.02, -1.1], "species'_gain_of_bader_electrons_with_the_hole": 0.09, "range_of_the_like_atoms'_initial-state_shifts_from_this_one_eV": [0.0, 0.09], "correction_for_the_hole's_images_already_included_eV": 2.36}}, {"line": "O 1s", "atom": "O6", "which_is": "surface O bonded to H and Si, and to Hf of the species", "atoms_like_it_with_itself": 1, "bond_lengths_ang": {"H": [0.97], "Si": [1.67], "species Hf": [2.33]}, "height_over_the_clean_face's_outermost_heavy_atom_ang": -0.1, "doubt": "Its energy was slow to settle, probably as electrons drifted into a level that the hole pulls down. So every functional's value may include some or all of that transfer, and a measured line may be split, or lie higher. ", "binding_energy_eV": {"r²SCAN": 539.04, "HSE06": 539.07, "PBEsol": 538.93}, "shifts": [{"from": "the substrate's own line", "eV": {"r²SCAN": 1.07, "HSE06": 1.12, "PBEsol": 0.98}, "initial-state_part_in_r²SCAN_eV": 1.17, "final-state_part_in_r²SCAN_eV": -0.1}], "in_r²SCAN": {"bader_charge_without_and_with_the_hole_e": [-1.5, null], "correction_for_the_hole's_images_already_included_eV": 2.13}}, {"line": "O 1s", "atom": "O7", "which_is": "surface O bonded to Si, and to Hf of the species", "atoms_like_it_with_itself": 1, "bond_lengths_ang": {"Si": [1.59], "species Hf": [1.99]}, "height_over_the_clean_face's_outermost_heavy_atom_ang": -0.3, "binding_energy_eV": {"r²SCAN": 536.28, "HSE06": 536.24, "PBEsol": 536.39}, "shifts": [{"from": "the substrate's own line", "eV": {"r²SCAN": -1.7, "HSE06": -1.71, "PBEsol": -1.55}, "initial-state_part_in_r²SCAN_eV": -0.95, "final-state_part_in_r²SCAN_eV": -0.75}], "in_r²SCAN": {"bader_charge_without_and_with_the_hole_e": [-1.5, -0.86], "correction_for_the_hole's_images_already_included_eV": 2.1}}], "agreement_of_the_functionals": {"shifts_whose_sign_they_agree_on": 3, "shifts_whose_sign_they_disagree_on": 0, "other_shifts_within_0.1_eV_of_zero_in_one_or_more": 4, "their_mean_span": "0.11 eV, or 22% of the shifts' mean size"}, "clean_face's_top_atoms'_binding_energies_in_r²SCAN_eV": ["O bonded to H and Si, 0.3 Å deep: 538.52", "O bonded to 2 Si, 1.3 Å deep: 538.13", "O bonded to 2 Si, 1.9 Å deep: 538.04", "O bonded to 2 Si, 2.9 Å deep: 537.98"], "structure": {"about": "In Å, with z along the outward normal. The atoms with lines are numbered, and the rest of the species and the slab's nearest atoms follow.", "cell_ang": [[12.857, 0.0, 0.0], [-2.052, 12.692, 0.0], [0.0, 0.0, 23.0]], "atoms": ["Hf1 0.00 0.00 0.00", "N2 0.71 -1.16 1.49", "C3 0.73 -2.60 1.28", "C4 1.19 -0.73 2.79", "C5 -0.23 -3.39 2.17", "O6 1.92 -0.47 -1.22", "O7 -1.15 -0.61 -1.51", "C -3.23 0.25 0.76", "C -2.45 1.35 1.45", "N -1.09 1.52 0.93", "C -0.39 2.58 1.65", "H -2.76 -0.73 0.91", "H -3.31 0.43 -0.31", "H -4.24 0.19 1.17", "H -2.99 2.31 1.35", "H -2.40 1.15 2.53", "H -0.90 3.54 1.52", "H 0.63 2.69 1.27", "H -0.34 2.37 2.72", "H -0.20 -4.45 1.91", "H -1.25 -3.03 2.03", "H 0.03 -3.30 3.22", "H 0.49 -2.81 0.23", "H 1.76 -2.98 1.42", "H 2.20 -1.11 2.98", "H 0.55 -1.07 3.61", "H 1.23 0.36 2.83", "H 2.24 -1.39 -1.17", "Si -1.50 -1.25 -2.92", "H -1.48 2.36 -0.45", "Si 2.28 0.35 -2.63", "H -3.99 2.66 -1.21", "O 0.95 1.20 -2.95", "O -1.04 -0.20 -4.09", "O 2.51 -0.79 -3.76", "O -0.69 -2.64 -3.10", "O -1.97 2.96 -1.11", "O -3.06 -1.65 -3.15", "O 3.56 1.31 -2.49", "O 2.44 -3.68 -1.51", "O -4.41 0.53 -3.06", "O -4.93 2.62 -1.47", "H 3.35 -3.75 -1.16", "Si -0.25 1.21 -4.05", "Si -5.21 1.93 -2.92", "O 4.67 -1.97 -2.92"]}, "run_times": ["the ground state of a slab in VASP, in PBEsol and then r²SCAN and then HSE06, with its answer to a field (136 atoms): 5,399 s on 16 vCPUs (AMD EPYC).", "a core hole of a slab in VASP, in PBEsol and then r²SCAN and then HSE06, 7 runs (136 atoms): 1,494 to 2,286 s each on 16 vCPUs (AMD EPYC, Intel Xeon)."]}